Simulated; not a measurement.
{"case": "B in place of Ge or Si at the interface of Si₀.₅Ge₀.₅ on Si(111)", "method": "The results below are calculated by density functional theory, and not measured. Each follows the name of its functional. The learned potential PET-MAD relaxed 263 starting structures. From its lowest and displacements of the best, r²SCAN in our DFT code (PAW, 500 eV, Gaussian smearing of 0.1 eV) relaxed 29 to 0.02 eV/Å on a shifted 3×3 k-mesh, and gave the listed sites' values on 9×9. The cell keeps the clean superlattice's size. HSE06, also in our DFT code, ran on the whole cell at r²SCAN's structures. Its value is its difference from r²SCAN on 3×3, added to r²SCAN's. Taking that on 2×2 instead moves the energies and shifts that are given by up to 0.01 eV. Band edges are the bulk crystal's in the same functional, placed in the cell by the potential at its atoms. For the lower density, only each region's lowest site, and any undistorted rival of a distorted one, were relaxed again by r²SCAN in a wider cell, with spin where they had it and values on 4×4. The meshes leave a change of under about 0.03 eV between the densities unresolved. A site has spin only where a moment is given. Nothing has spin–orbit coupling.", "check_against_measurements": "Eight partition energies, of B, P and As between Si or Ge and SiGe and of Be and Zn at junctions on GaAs and InP, were compared with values worked out from measured concentrations, after scaling to the measured alloy where that differed. r²SCAN had the preferred side right in all eight and missed them by 0.05 eV (root mean square), and HSE06 by 0.07 eV, against 0.12 eV for guessing no preference. Arsenic was tested only against Ge, and the values on Si are means over two ordered alloys, of which that with 25% Ge gave P no preference. No measurement tested the segregation energies to the interface itself, the shifts, the offsets, any interstitial, any other dopant or host, or any other sort of junction.", "numerical_checks": "In 13 cases at such junctions, r²SCAN single points in VASP came within 0.02 eV of our DFT code's for one segregation energy each and any shift, and a finer k-mesh moved those by up to 0.02 eV. A longer search found no lower site for that energy. In eight more, with Li, Na, Cu, Br, Tl, Pb, Sc and Cd, r²SCAN in VASP came within 0.03 eV.", "limits": "This is one ordered interface at 0 K, with one dopant atom in each cell. It has no steps, dislocations, vacancies, clusters or second phases, which can dominate a real sample, and nothing tests whether so much of the dopant would dissolve.", "interface": "Calculated figures here are r²SCAN's, unless another method is named. The cell is a coherent (111) superlattice of 28 Å of Si and 29 Å of Si₀.₅Ge₀.₅, in the diamond structure, at r²SCAN's lattice constant of Si (a = 5.444 Å). The Si₀.₅Ge₀.₅ is compressed by 1.9% in the plane. The Si₀.₅Ge₀.₅ is an ordered stand-in for the random alloy, in which every atom has two Ge and two Si neighbours. The interfaces lie between bilayers. The atoms and the period were relaxed in r²SCAN from the ideal lattice's sites. No intermixed or stepped interface was tried, and there are no dislocations.", "definitions": "The segregation energy is that of the cell with B on the lowest site found at the interface, less that with it on the lowest found in one side's interior, both in place of Ge or Si. It is negative where the dopant prefers the interface, which reaches from about 4.5 Å under the boundary to 3.2 Å over it. The boundary is the height at which Si, below, meets Si₀.₅Ge₀.₅. The energies in sites count from that lowest site at the interface. Every cell is neutral and has one dopant, so in an interior too the dopants form a sheet. Its carriers can pass to the other side, 1 to 2 nm away, so that reference isn't a bulk crystal's at a set Fermi level. The shift is the rise that the dopant gives to the bands of Si₀.₅Ge₀.₅ against those of Si, from the electrostatic potential at each side's deep atoms, followed along its slope to the boundary. Only one of the cell's two interfaces is doped. An offset is the edge of Si₀.₅Ge₀.₅ less that of Si. B was also tried as an interstitial, with DFT only where the potential put that near the lowest. Sites that replace different atoms are compared at the chemical potentials that the crystals Si and SiGe set.", "warnings": ["The alloy is one ordered arrangement. In r²SCAN two such alloys on Si departed from a steady trend with Ge by about 0.1 eV in the conduction offset and 0.06 eV in donors' energies, so smaller values needn't have a random alloy's sign."], "dopant_density_in_1e14_per_cm2": 1.95, "segregation_energy_eV": {"from the interior of Si": {"r2SCAN": -0.25, "HSE06": -0.29}, "from the interior of Si₀.₅Ge₀.₅": {"r2SCAN": 0.05, "HSE06": 0.07}}, "band_offset_shift_eV": {"r2SCAN": null, "HSE06": null}, "lowest_site_at_the_interface": {"relaxed_in": "r2SCAN", "place": "the first atomic layer of Si₀.₅Ge₀.₅", "sort": "in place of Si", "height_over_the_boundary_A": 1.2, "neighbours": "3 Si at 2.07 to 2.10 Å and 1 Ge at 2.17 Å", "replaces_atom": 74}, "partition_energy_eV": {"inside Si₀.₅Ge₀.₅ less inside Si": {"r2SCAN": -0.3, "HSE06": -0.36}}, "band_offsets_eV": {"r2SCAN": {"clean": {"valence": 0.41, "conduction": 0.07}}, "HSE06": {"clean": {"valence": 0.45, "conduction": 0.04}}}, "at_a_lower_density_in_r2SCAN": {"dopant_density_in_1e14_per_cm2": 0.65, "segregation_energy_eV": {"from the interior of Si": -0.24, "from the interior of Si₀.₅Ge₀.₅": 0.03}, "band_offset_shift_eV": null, "neighbours_at_the_interface": "3 Si at 2.06 to 2.08 Å and 1 Ge at 2.12 Å"}, "sites": [{"relaxed_in": "r2SCAN", "place": "the interior of Si", "sort": "in place of Si", "height_over_the_boundary_A": -14.6, "neighbours": "4 Si at 2.07 to 2.13 Å", "replaces_atom": 33, "counts_as_the_interface": false, "energy_eV": {"r2SCAN": 0.25, "HSE06": 0.29}}, {"relaxed_in": "r2SCAN", "place": "the sixth atomic layer of Si", "sort": "in place of Si", "height_over_the_boundary_A": -8.3, "neighbours": "4 Si at 2.07 to 2.13 Å", "replaces_atom": 49, "counts_as_the_interface": false, "energy_eV": {"r2SCAN": 0.24}}, {"relaxed_in": "r2SCAN", "place": "the third atomic layer of Si", "sort": "in place of Si", "height_over_the_boundary_A": -4.3, "neighbours": "4 Si at 2.07 to 2.13 Å", "replaces_atom": 64, "counts_as_the_interface": true, "energy_eV": {"r2SCAN": 0.19}, "band_offset_shift_eV": {"r2SCAN": null}}, {"relaxed_in": "r2SCAN", "place": "the first atomic layer of Si", "sort": "in place of Si", "height_over_the_boundary_A": -1.1, "neighbours": "4 Si at 2.07 to 2.13 Å", "replaces_atom": 70, "counts_as_the_interface": true, "energy_eV": {"r2SCAN": 0.14}, "band_offset_shift_eV": {"r2SCAN": null}}, {"relaxed_in": "r2SCAN", "place": "the first atomic layer of Si₀.₅Ge₀.₅", "sort": "in place of Si", "height_over_the_boundary_A": 1.2, "neighbours": "2 Si at 2.07 to 2.09 Å and 2 Ge at 2.14 to 2.16 Å", "replaces_atom": 73, "counts_as_the_interface": true, "energy_eV": {"r2SCAN": 0.03}, "band_offset_shift_eV": {"r2SCAN": null}}, {"relaxed_in": "r2SCAN", "place": "the first atomic layer of Si₀.₅Ge₀.₅", "sort": "in place of Si", "height_over_the_boundary_A": 1.2, "neighbours": "3 Si at 2.07 to 2.10 Å and 1 Ge at 2.17 Å", "replaces_atom": 74, "counts_as_the_interface": true, "energy_eV": {"r2SCAN": 0.0, "HSE06": 0.0}, "band_offset_shift_eV": {"r2SCAN": null, "HSE06": null}}, {"relaxed_in": "r2SCAN", "place": "the second atomic layer of Si₀.₅Ge₀.₅", "sort": "in place of Si", "height_over_the_boundary_A": 2.0, "neighbours": "2 Si at 2.09 to 2.10 Å and 2 Ge at 2.13 to 2.15 Å", "replaces_atom": 78, "counts_as_the_interface": true, "energy_eV": {"r2SCAN": 0.03}, "band_offset_shift_eV": {"r2SCAN": null}}, {"relaxed_in": "r2SCAN", "place": "the second atomic layer of Si₀.₅Ge₀.₅", "sort": "in place of Si", "height_over_the_boundary_A": 2.1, "neighbours": "2 Si at 2.06 to 2.09 Å and 2 Ge at 2.15 to 2.16 Å", "replaces_atom": 77, "counts_as_the_interface": true, "energy_eV": {"r2SCAN": 0.01, "HSE06": 0.0}, "band_offset_shift_eV": {"r2SCAN": null, "HSE06": null}}, {"relaxed_in": "r2SCAN", "place": "the interior of Si₀.₅Ge₀.₅", "sort": "in place of Si", "height_over_the_boundary_A": 14.1, "neighbours": "2 Si at 2.07 to 2.10 Å and 2 Ge at 2.14 to 2.16 Å", "replaces_atom": 105, "counts_as_the_interface": false, "energy_eV": {"r2SCAN": -0.05, "HSE06": -0.07}}, {"relaxed_in": "r2SCAN", "place": "the interior of Si₀.₅Ge₀.₅", "sort": "in place of Ge", "height_over_the_boundary_A": 14.1, "neighbours": "2 Si at 2.07 to 2.10 Å and 2 Ge at 2.15 to 2.16 Å", "replaces_atom": 106, "counts_as_the_interface": false, "energy_eV": {"r2SCAN": -0.02}}], "change_in_an_electrons_potential_energy": {"about": "In r²SCAN, with the dopant on that lowest site: the median over the other atoms in slices of 4 Å, against the deep atoms of Si.", "height_over_the_boundary_A": [-27, -22, -17, -14, -10, -6, -2, 2, 6, 10, 15, 18, 22, 26], "eV": [-0.16, -0.11, -0.05, -0.01, 0.05, 0.17, 0.29, 0.19, 0.07, -0.13, -0.19, -0.22, -0.22, -0.19]}, "why_null": ["For r²SCAN's shift, HSE06's shift, the lower density's shift and a shift in sites: the doped cell has a partly filled band or bent bands, so that the shift depends on where it's read."], "structures": {"about": "Cartesian positions in Å, both relaxed in r²SCAN. The doped one has the lowest site at the interface, and began from PET-MAD's relaxed structure. Atoms count from 1.", "cell": [[7.6995, 0.0, 0.0], [-3.8497, 6.668, 0.0], [0.0, 0.0, 57.3353]], "boundary_z": 27.82, "clean": ["Si 3.849 0.006 0.681", "Si -1.934 3.334 0.719", "Si 1.935 3.334 0.684", "Si 0.000 -0.005 0.722", "Si 0.005 2.226 1.476", "Si -1.918 5.559 1.490", "Si 1.918 5.554 1.479", "Si 3.846 2.219 1.494", "Si 0.002 2.225 3.837", "Si -1.921 5.558 3.847", "Si 1.920 5.555 3.838", "Si 3.847 2.220 3.849", "Si 1.923 1.111 4.634", "Si 5.777 1.110 4.624", "Si 3.849 4.446 4.624", "Si 0.001 4.444 4.634", "Si 1.923 1.111 6.990", "Si 5.776 1.111 6.983", "Si 3.849 4.446 6.983", "Si 0.000 4.444 6.989", "Si 3.850 0.000 7.771", "Si -1.926 3.333 7.771", "Si 1.926 3.334 7.774", "Si -0.001 -0.001 7.773", "Si 3.849 0.000 10.129", "Si -1.926 3.333 10.129", "Si 1.925 3.334 10.131", "Si -0.001 -0.001 10.130", "Si -0.001 2.222 10.915", "Si -1.925 5.556 10.915", "Si 1.924 5.556 10.916", "Si 3.849 2.222 10.916", "Si -0.001 2.222 13.273", "Si -1.926 5.556 13.273", "Si 1.924 5.556 13.273", "Si 3.849 2.222 13.273", "Si 1.924 1.111 14.059", "Si 5.774 1.111 14.059", "Si 3.849 4.445 14.059", "Si -0.001 4.445 14.059", "Si 1.924 1.111 16.417", "Si 5.773 1.111 16.415", "Si 3.848 4.445 16.417", "Si -0.001 4.445 16.416", "Si 3.849 -0.001 17.203", "Si -1.925 3.333 17.201", "Si 1.923 3.334 17.203", "Si -0.002 0.000 17.202", "Si 3.849 -0.001 19.561", "Si -1.926 3.333 19.558", "Si 1.922 3.334 19.561", "Si -0.003 0.000 19.558", "Si -0.002 2.221 20.348", "Si -1.928 5.556 20.342", "Si 1.925 5.556 20.349", "Si 3.849 2.223 20.343", "Si -0.003 2.221 22.707", "Si -1.929 5.556 22.698", "Si 1.925 5.557 22.708", "Si 3.849 2.224 22.698", "Si 1.928 1.109 23.485", "Si 5.769 1.112 23.493", "Si 3.851 4.442 23.494", "Si -0.004 4.447 23.483", "Si 1.929 1.109 25.842", "Si 5.766 1.114 25.853", "Si 3.852 4.442 25.856", "Si -0.006 4.449 25.838", "Si 3.848 -0.005 26.650", "Si -1.917 3.334 26.647", "Si 1.914 3.334 26.613", "Si -0.001 0.005 26.610", "Si 3.831 -0.016 29.013", "Si -1.897 3.345 29.009", "Ge 1.891 3.325 29.007", "Ge 0.019 0.018 29.002", "Si -0.025 2.229 29.863", "Si -1.913 5.544 29.814", "Ge 1.910 5.573 29.867", "Ge 3.872 2.216 29.812", "Si -0.023 2.210 32.226", "Ge -1.953 5.546 32.211", "Si 1.948 5.569 32.261", "Ge 3.871 2.238 32.247", "Ge 1.904 1.124 33.081", "Si 5.791 1.102 33.052", "Si 3.832 4.455 33.085", "Ge 0.017 4.436 33.043", "Si 1.944 1.122 35.480", "Ge 5.750 1.103 35.447", "Si 3.831 4.435 35.451", "Ge 0.018 4.459 35.477", "Si 3.830 0.011 36.308", "Ge -1.947 3.348 36.316", "Si 1.943 3.324 36.272", "Ge 0.019 -0.010 36.275", "Si 3.829 -0.010 38.675", "Si -1.906 3.345 38.712", "Ge 1.901 3.325 38.669", "Ge 0.019 0.013 38.708", "Si -0.018 2.234 39.535", "Si -1.905 5.547 39.502", "Ge 1.901 5.570 39.541", "Ge 3.868 2.212 39.504", "Si -0.020 2.213 41.903", "Ge -1.947 5.548 41.898", "Si 1.943 5.567 41.938", "Ge 3.868 2.235 41.936", "Ge 1.901 1.125 42.769", "Si 5.795 1.101 42.729", "Si 3.832 4.457 42.762", "Ge 0.018 4.434 42.732", "Si 1.943 1.122 45.165", "Ge 5.753 1.102 45.126", "Si 3.831 4.436 45.129", "Ge 0.019 4.457 45.165", "Si 3.831 0.012 45.989", "Ge -1.949 3.347 45.998", "Si 1.946 3.323 45.955", "Ge 0.019 -0.012 45.961", "Si 3.830 -0.009 48.356", "Si -1.907 3.344 48.395", "Ge 1.905 3.324 48.351", "Ge 0.020 0.011 48.393", "Si -0.016 2.235 49.214", "Si -1.903 5.546 49.187", "Ge 1.900 5.569 49.220", "Ge 3.868 2.210 49.191", "Si -0.018 2.214 51.580", "Ge -1.943 5.547 51.586", "Si 1.942 5.566 51.615", "Ge 3.868 2.233 51.625", "Ge 1.897 1.125 52.456", "Si 5.800 1.098 52.406", "Si 3.830 4.459 52.439", "Ge 0.023 4.431 52.422", "Si 1.938 1.123 54.853", "Ge 5.762 1.098 54.800", "Si 3.825 4.440 54.803", "Ge 0.024 4.452 54.857", "Si 3.834 0.016 55.653", "Ge -1.958 3.345 55.661", "Si 1.955 3.322 55.658", "Ge 0.020 -0.018 55.666"], "doped": ["Si 3.838 0.006 0.698", "Si -1.945 3.334 0.736", "Si 1.924 3.333 0.701", "Si -0.011 -0.005 0.740", "Si -0.006 2.226 1.497", "Si -1.929 5.558 1.512", "Si 1.908 5.554 1.500", "Si 3.835 2.218 1.515", "Si -0.007 2.223 3.863", "Si -1.930 5.556 3.873", "Si 1.911 5.553 3.864", "Si 3.838 2.218 3.874", "Si 1.914 1.109 4.663", "Si 5.768 1.108 4.653", "Si 3.841 4.444 4.654", "Si -0.008 4.442 4.663", "Si 1.916 1.108 7.022", "Si 5.769 1.107 7.017", "Si 3.842 4.442 7.017", "Si -0.007 4.440 7.023", "Si 3.844 -0.004 7.808", "Si -1.933 3.329 7.809", "Si 1.919 3.330 7.811", "Si -0.007 -0.005 7.810", "Si 3.844 -0.005 10.170", "Si -1.931 3.328 10.171", "Si 1.920 3.328 10.171", "Si -0.006 -0.006 10.171", "Si -0.004 2.216 10.961", "Si -1.930 5.551 10.960", "Si 1.920 5.550 10.960", "Si 3.845 2.216 10.962", "Si -0.003 2.215 13.323", "Si -1.929 5.550 13.323", "Si 1.921 5.549 13.320", "Si 3.845 2.215 13.323", "Si 1.922 1.103 14.117", "Si 5.772 1.102 14.110", "Si 3.846 4.437 14.110", "Si -0.002 4.438 14.110", "Si 1.923 1.102 16.482", "Si 5.772 1.100 16.470", "Si 3.846 4.436 16.471", "Si -0.001 4.436 16.471", "Si 3.851 -0.012 17.266", "Si -1.926 3.323 17.254", "Si 1.923 3.327 17.267", "Si -0.005 -0.012 17.264", "Si 3.854 -0.015 19.629", "Si -1.925 3.322 19.613", "Si 1.923 3.328 19.630", "Si -0.007 -0.014 19.626", "Si -0.003 2.210 20.408", "Si -1.927 5.542 20.402", "Si 1.926 5.545 20.444", "Si 3.851 2.211 20.403", "Si -0.005 2.210 22.767", "Si -1.927 5.539 22.758", "Si 1.927 5.545 22.819", "Si 3.853 2.213 22.760", "Si 1.928 1.097 23.535", "Si 5.770 1.118 23.582", "Si 3.867 4.421 23.582", "Si -0.016 4.426 23.569", "Si 1.929 1.097 25.889", "Si 5.767 1.153 25.949", "Si 3.896 4.405 25.950", "Si -0.047 4.413 25.929", "Si 3.855 -0.021 26.684", "Si -1.915 3.328 26.929", "Si 1.913 3.333 26.649", "Si -0.012 -0.011 26.645", "Si 3.799 -0.016 29.035", "B -1.889 3.345 29.003", "Ge 1.890 3.277 29.035", "Ge 0.047 0.024 29.029", "Si -0.225 2.336 29.754", "Si -1.920 5.326 29.709", "Ge 1.898 5.567 29.837", "Ge 4.042 2.307 29.706", "Si -0.070 2.220 32.126", "Ge -1.973 5.513 32.112", "Si 1.930 5.567 32.229", "Ge 3.870 2.246 32.149", "Ge 1.877 1.121 32.945", "Si 5.766 1.110 33.014", "Si 3.817 4.448 33.048", "Ge -0.012 4.430 33.003", "Si 1.920 1.123 35.371", "Ge 5.727 1.103 35.406", "Si 3.810 4.432 35.410", "Ge -0.005 4.459 35.433", "Si 3.794 0.019 36.255", "Ge -1.970 3.348 36.284", "Si 1.918 3.314 36.217", "Ge 0.003 -0.005 36.220", "Si 3.801 -0.005 38.628", "Si -1.927 3.347 38.680", "Ge 1.879 3.319 38.620", "Ge 0.002 0.017 38.658", "Si -0.040 2.236 39.505", "Si -1.930 5.551 39.471", "Ge 1.877 5.572 39.489", "Ge 3.843 2.214 39.471", "Si -0.039 2.214 41.875", "Ge -1.969 5.550 41.870", "Si 1.922 5.570 41.895", "Ge 3.846 2.237 41.906", "Ge 1.880 1.127 42.749", "Si 5.772 1.102 42.702", "Si 3.807 4.461 42.736", "Ge -0.002 4.438 42.705", "Si 1.924 1.124 45.147", "Ge 5.733 1.103 45.104", "Si 3.810 4.439 45.108", "Ge 0.000 4.460 45.142", "Si 3.812 0.014 45.976", "Ge -1.969 3.349 45.980", "Si 1.925 3.326 45.941", "Ge -0.002 -0.009 45.946", "Si 3.812 -0.007 48.347", "Si -1.925 3.346 48.383", "Ge 1.887 3.326 48.341", "Ge 0.002 0.013 48.383", "Si -0.035 2.237 49.209", "Si -1.921 5.548 49.182", "Ge 1.882 5.571 49.217", "Ge 3.850 2.213 49.186", "Si -0.034 2.216 51.579", "Ge -1.959 5.548 51.585", "Si 1.926 5.567 51.616", "Ge 3.853 2.234 51.624", "Ge 1.881 1.126 52.460", "Si 5.784 1.100 52.411", "Si 3.814 4.461 52.444", "Ge 0.007 4.432 52.427", "Si 1.924 1.124 54.862", "Ge 5.748 1.098 54.809", "Si 3.812 4.441 54.811", "Ge 0.010 4.453 54.865", "Si 3.821 0.017 55.666", "Ge -1.971 3.346 55.675", "Si 1.942 3.323 55.671", "Ge 0.007 -0.017 55.679"]}, "run_times": ["r²SCAN relaxation in our DFT code, 30 runs (144 atoms): 88 to 337 s each on 16 vCPUs (AMD EPYC).", "search of the dopant's sites with the learned potential PET-MAD (144 atoms): 349 s on 16 vCPUs (Intel Xeon).", "r²SCAN single point in our DFT code, 22 runs (2 to 144 atoms): 4 to 169 s each on 16 vCPUs (AMD EPYC).", "r²SCAN single point in our DFT code, 11 runs (144 atoms): 152 to 250 s each on 32 vCPUs (AMD EPYC).", "HSE06 single point in our DFT code, 5 runs (144 atoms): 90 to 153 s each on 32 vCPUs (AMD EPYC).", "HSE06 single point in our DFT code, 5 runs (144 atoms): 98 to 118 s each on 16 vCPUs (AMD EPYC).", "r²SCAN relaxation in our DFT code, 4 runs (432 atoms): 217 to 400 s each on 32 vCPUs (AMD EPYC).", "r²SCAN single point in our DFT code, 4 runs (432 atoms): 240 to 886 s each on 60 vCPUs (Intel Xeon).", "r²SCAN band edges of a bulk crystal in our DFT code, 4 runs (2 to 8 atoms): 4 to 33 s each on 16 vCPUs (AMD EPYC).", "HSE06 band edges of a bulk crystal in our DFT code, 2 runs (2 to 8 atoms): 6 to 48 s each on 16 vCPUs (AMD EPYC)."]}